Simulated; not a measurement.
{"formula": "CsCrP2Se7", "space_group": "C2", "property": "band gap", "method": {"name": "HSE06, without phonons or spin–orbit coupling", "program": "dft", "known_error": "In our tests on 44 magnetic insulators of 3d metals, HSE06 missed the measured gap, mostly an edge of absorption, by 0.7 eV on average, and was usually too wide."}, "notes": ["Whether the gap is direct is judged in the zone of the magnetic cell, which is twice as large as the crystal's primitive cell and folds its bands.", "HSE06 can open a false gap in a magnetic chalcogenide, pnictide or intermetallic compound of V, Cr, Fe, Co or Ni that is really a metal, or make a real gap far too wide: in one of our tests three times the measured one.", "The remaining notes are on the crystal's structure and ground state.", "r²SCAN+rVV10 can choose the wrong magnetic order, or give one to a crystal that really has none."], "structure": {"cell": {"a": 9.108, "b": 10.057, "c": 6.92, "beta": 97.65}, "sites": [["Cs", "2a", 0, 0, 0], ["Cr", "2b", 0, 0.5835, 0.5], ["P", "4c", 0.2005, 0.2339, 0.5754], ["Se", "2b", 0, 0.0952, 0.5], ["Se", "4c", 0.1405, 0.4121, 0.7255], ["Se", "4c", 0.1551, 0.6077, 0.2233], ["Se", "4c", 0.1791, 0.7545, 0.6759]], "relaxed_in": "r²SCAN+rVV10", "starting_structure": "a calculated one from the Open Quantum Materials Database"}, "values": {"band_gap_eV": 2.42, "gap_type": "direct", "least_direct_gap_eV": 2.42}, "ground_state": {"method": "r²SCAN+rVV10", "program": "dft", "energy_above_hull_meV_per_atom": 0, "band_gap_eV": 1.73, "magnetic_order": "antiferromagnetic"}, "run_times": {"this_property": ["HSE06 single point with band energies (22 atoms, 12 k-points, bands at 3 k-points, spin-polarised): 2.3 min on 16 vCPUs (Intel Xeon)."]}}